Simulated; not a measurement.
{"formula": "AlN", "space_group": "P4_2/mnm", "property": "point defect", "of": {"defect": "Si on N's site"}, "method": {"name": "HSE06 supercell at one k-point, with the atoms held where r²SCAN left them after a search in PBEsol, and corrected for its size", "program": "VASP 6.6.1, with our DFT code for the band gap and the permittivities, and pydefect 0.10.1 for the correction"}, "notes": ["Charges from +3 to −1 were calculated, in a supercell of 64 atoms whose images lie 9.7 Å apart. There, at one mean-value k-point, away from Γ, VASP relaxed 20 defect structures with PBEsol, and then, with r²SCAN, the best at each charge that the defect held. A relaxation stops, often at its first step in the second functional, once it is predicted to gain under 4 meV more in the first or 8 meV in the second, and that gain is counted. One that runs out of steps may have up to 50 meV left. The size correction (after Kumagai and Oba) uses a static permittivity of 6.9 to 8.3 by axis.", "The remaining notes are on the crystal's structure and ground state.", "The gap in r²SCAN is typically 20 to 30% too narrow, by our tests."], "caution": "Some of these results are doubtful; see the notes after them.", "values": {"host_band_gap_eV": 5.2, "stable_charges": [3, 0, -1], "further_charges_may_be_stable": true, "transition_levels": [{"charges": "+3/0", "above_valence_band_eV": 2.27, "below_conduction_band_eV": 2.94}, {"charges": "0/-1", "above_valence_band_eV": 2.99, "below_conduction_band_eV": 2.22}]}, "structure": {"cell": {"a": 5.286, "c": 3.1}, "sites": [["Al", "4f", 0.1768, 0.1768, 0], ["N", "4g", 0.1848, 0.8152, 0]], "relaxed_in": "r²SCAN", "starting_structure": "a calculated one from the Open Quantum Materials Database"}, "ground_state": {"method": "r²SCAN", "program": "our DFT code", "energy_above_hull_meV_per_atom": 33, "magnetic_order": "none"}, "notes_on_the_results": {"notes": ["VASP then ran HSE06 on five of the defect's structures and on the perfect cell, with the atoms held. Those are the states that were stable in r²SCAN or might become so, and the hybrid hasn't tested any other charge. The valence-band top is the perfect cell's highest level, moved by r²SCAN's step from its k-point to the true top, and the gap of 5.2 eV is HSE06's by our DFT code.", "As the Fermi level rises through the gap, the defect's charge goes from +3 to 0, then −1. (+3/0) lies 2.27 eV above the valence-band top and 2.94 eV below the conduction-band bottom. It takes more than one electron at once (negative U), and there the charge +2 lies 0.71 eV higher and +1 lies 0.25 eV higher. (0/−1) lies 2.99 eV above the valence-band top and 2.22 eV below the conduction-band bottom.", "Counting from the valence-band top, the study from r²SCAN's energies, in the same gap, has (+3/0) at 2.25 eV; (0/−1) at 3.13 eV.", "At a charge of −1, it has 4 Al at 2.15 to 2.24 Å, where N had 4 Al at 1.86 to 1.91 Å. At a charge of 0, with one unpaired electron and 46% of the atoms' spin on one Si, it has 4 Al at 2.17 to 2.30 Å, where N had 4 Al at 1.86 to 1.91 Å. At a charge of +3, it has 3 N at 1.77 to 1.89 Å, where N had 4 Al at 1.86 to 1.91 Å (of which 4 Al are now 2.59 to 4.15 Å away), and lies 2.3 Å off the site, and one Al atom has moved 1.3 Å off its site.", "At a charge of +1 at least one starting structure didn't settle, or rearranged the whole cell, and is left out.", "No charge more positive than +3 was calculated, though it may reach one, so a level may be missing. At a charge of +3 it has moved so far that it is really an interstitial beside a vacancy. Only the nearest neighbours are listed, so longer bonds may be left out.", "HSE06 often makes so wide a gap too narrow, by a few tenths of an eV or, in the widest, by over 2 eV, so levels may lie further from one edge or both than is given, and one just inside the true gap may be missed.", "The remaining notes are on the crystal's structure and ground state.", "The crystal lies 33 meV per atom above another structure of this formula, a measured one (COD 9008860) in space group P6_3mc."], "on_the_method": {"known_error": "Only two deep acceptors' levels were checked, which were 0.06 and 0.13 eV deeper than measured."}}, "run_times": {"this_property": ["Our DFT code, r²SCAN single point (8 atoms, 90 k-points): 4 s on 4 vCPUs (AMD EPYC).", "Our DFT code, HSE06 single point with band energies (8 atoms, 54 k-points, bands at 1 k-point): 7 s on 16 vCPUs (AMD EPYC).", "Our DFT code, r²SCAN single point with band energies (8 atoms, 250 k-points, bands at 4 k-points): 5 s on 4 vCPUs (AMD EPYC).", "Our DFT code, r²SCAN DFPT Γ-point phonons, permittivity and Born charges with their ground state (8 atoms, 90 k-points, further k-points of its own for the field's response): 16 s on 4 vCPUs (AMD EPYC).", "pydefect, finite-size charge corrections, 26 runs: 2 to 4 s each on 4 vCPUs (AMD EPYC), summing to 62 s.", "Its runs, timed or not, include those on the perfect crystal, and the semilocal search for the defect's structures."]}}